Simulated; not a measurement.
{"formula": "Mg4TeSe2S", "space_group": "P-4m2", "property": "point defect", "of": {"defect": "Mg vacancy", "site": ["Mg", "2g", 0, 0.5, 0.1467]}, "method": {"name": "r²SCAN+rVV10 supercell at one k-point, searched from several starting structures in PBEsol, corrected for its size, and set against HSE06's band edges", "program": "VASP 6.6.1, with our DFT code for the band edges and the permittivity, and pydefect 0.10.1 for the correction", "known_error": "This sort of defect wasn't checked systematically, but donors' levels deeper than 0.1 eV were 0.4 eV from measured ones on average, and anion vacancies' 0.6 eV, and localised holes were up to 0.8 eV too deep; formation energies were 0.5 eV off for Schottky and Frenkel pairs, nearly all in halides, and a like calculation of neutral oxygen vacancies was 0.8 eV off."}, "notes": ["Charges from +4 to −2 were calculated, in a supercell of 48 atoms whose images lie 9.5 Å apart. There, at one mean-value k-point, away from Γ, VASP relaxed 46 defect structures with PBEsol, and then, with r²SCAN+rVV10, the best at each charge that the defect held. A relaxation stops, often at its first step in the second functional, once it is predicted to gain under 4 meV more in the first or 8 meV in the second, and that gain is counted. One that runs out of steps may have up to 50 meV left. The size correction (after Kumagai and Oba) uses a static permittivity of 6.8 to 6.9 by axis. Of two sites it is on the one that is lowest at a charge of −2, by 0.26 eV in PBEsol. Its other charges were started only there, and on another site its levels may differ.", "The remaining notes are on the crystal's structure and ground state.", "The gap in r²SCAN+rVV10 is typically 20 to 30% too narrow, by our tests."], "caution": "Some of these results are doubtful; see the notes after them.", "values": {"host_band_gap_eV": 2.86, "stable_charges": null, "transition_levels": [{"charges": "0/-1", "above_valence_band_eV": null, "below_conduction_band_eV": null}, {"charges": "-1/-2", "above_valence_band_eV": 2.11, "below_conduction_band_eV": 0.75}], "formation_energy_with_fermi_level_at_valence_band_top_eV": {"+2": 1.7, "0": null, "-1": 2.71, "-2": 4.82}, "formation_energy_with_fermi_level_in_mid_gap_eV": 1.28, "growth_for_these_energies": {"favours_the_defect": "most", "chemical_potentials_from_elements_at_0_K_eV": {"Mg": -1.97}, "in_equilibrium_with": ["the phases into which the crystal would decompose, in its place", "solid MgTe from the Materials Project", "solid MgTe₂ from the Materials Project"]}, "opposite_growth": {"chemical_potentials_from_elements_at_0_K_eV": {"Mg": 0.0}, "in_equilibrium_with": ["the phases into which the crystal would decompose, in its place", "elemental Mg"], "adds_to_formation_energy_eV": 1.97}, "unpaired_electrons": {"-1": 1, "-2": 0}, "capture_of_a_carrier": {"charge_before": -1, "captures": "electron", "zero_phonon_line_eV": 0.76, "relaxation_energy_eV": 0.37, "mean_phonon_energy_meV": 32, "huang_rhys_factor": 11.3, "classical_barrier_to_nonradiative_capture_eV": 0.1, "emission_peak_if_radiative_eV": 0.39, "emission_width_at_300_K_eV": 0.34}}, "structure": {"cell": {"a": 4.259, "c": 11.794}, "sites": [["Mg", "2g", 0, 0.5, 0.1467], ["Mg", "2g", 0, 0.5, 0.6077], ["Te", "1a", 0, 0, 0], ["Se", "2f", 0.5, 0.5, 0.2702], ["S", "1d", 0, 0, 0.5]], "relaxed_in": "r²SCAN+rVV10", "starting_structure": "a calculated one, made by putting other elements into a structure from the Materials Project or the Crystallography Open Database and relaxing it with the learned potential PET-OMat"}, "ground_state": {"method": "r²SCAN+rVV10", "program": "our DFT code", "energy_above_hull_meV_per_atom": 48, "magnetic_order": "none"}, "notes_on_the_results": {"notes": ["Aligned by the mean electrostatic potential, HSE06's valence-band top lies 0.30 eV below r²SCAN+rVV10's, and its conduction-band bottom 0.03 eV above r²SCAN+rVV10's, whose gap is 2.53 eV with the supercell's settings. These values leave out spin–orbit coupling, which narrows the ground state's gap by 0.05 eV. Unless it is said below, a deep level stays put while those edges move, so its depth changes by that edge's shift.", "At the level (−1/−2) the hole is localised on a pair of Te that were 3.94 Å apart, though it is at the point of spreading. Its energy is taken from the orbital that it empties, in the distorted cell with that orbital filled, since r²SCAN would spread it out, and moves with the valence-band top from r²SCAN to HSE06.", "At a charge of −2, its 2 nearest Se (at first 2.58 Å away) move by under 0.05 Å on average, and its 2 nearest Te (at first 2.74 Å away) move about 0.15 Å inwards. At a charge of +2, one Te atom nearby moves 3.2 Å, into the empty site, and then has 2 Se at 2.78 to 2.81 Å and 1 Te at 2.93 Å. At a charge of −1 the defect has the localised hole. It is shared by two Te, which close from 3.94 to 3.70 Å and hold 41% of its orbital each.", "These energies put the crystal 48 meV per atom above its competing phases of other formulas, so it is taken as level with them, which narrows the chemical potentials' range or fixes them.", "At a charge of −1 the defect can capture an electron from the conduction-band bottom, which frees 0.76 eV. The atoms then move, by 2.7 amu^½ Å in mass-weighted distance, and give 0.37 eV to phonons, so the emission peaks at 0.39 eV. Of that relaxation, 0.13 eV is the correction for the cell's size, mostly for the ions' polarisation beyond it. The motion and its forces are only those within the cell. By the forces that set off that motion, the phonons' mean energy is 32 meV, and so the Huang–Rhys factor is 11. That makes the band 0.26 eV wide at half its height in the cold, and 0.34 eV at 300 K. The two states' parabolas cross 0.10 eV up, which is the classical barrier to capture without light. Any error in HSE06's gap passes into these energies. Stiff modes rule the phonons' mean energy, so the Huang–Rhys factor is a lower bound. In our tests in GaN, this method's emission peaks were 0.15 to 0.9 eV too low.", "At a charge of +4 at least one starting structure didn't settle, or rearranged the whole cell, and is left out. At a charge of 0 or above, the vacancy's holes can bond the anions around it in many ways. So further starting structures brought those anions together, or moved one towards the empty site. The most promising new structures, if any, were also relaxed in r²SCAN+rVV10, and count where it finds them clearly lower. A still lower one isn't ruled out.", "These further numbers aren't settled. States at a charge of +1 and 0 aren't counted, since this method can't put a further, loosely held hole on the same footing as the trapped first one. If they are counted, then by r²SCAN+rVV10's own states, at +4, +3, +2, +1, 0, −1 and −2, without the trapped one, (+2/0) lies 0.25 eV above the valence-band top, the metastable (+2/+1) lies 0.37 eV above the valence-band top and (0/−1) lies 0.88 eV above the valence-band top.", "Whether a charge more positive than 0 is stable isn't known, since that turns on an energy that this method can't give.", "These numbers aren't settled, and are only for information. The charges that came out stable are +2, −1 and −2. With the Fermi level at the valence-band top, the formation energy came out at 3.21 eV at a charge of +4, 2.19 eV at +3 and 2.51 eV or less at 0. A bound isn't a run's energy, but that of the next charge with a weakly bound carrier added. Counted from the valence-band top, the runs put the level (+2/−1) at 0.34 eV.", "With the Fermi level less than 0.45 eV below the conduction-band bottom its energy is below zero, so it would form until it had pushed the Fermi level back.", "At a charge of +2 it has in effect become Te on Mg's site beside a vacancy of Te. No barrier to that change was calculated, so a plain vacancy may persist, with other levels. Only the nearest neighbours are listed, so longer bonds may be left out. HSE06 often makes so wide a gap too narrow, by a few tenths of an eV or, in the widest, by over 2 eV, so levels may lie further from one edge or both than is given, and one just inside the true gap may be missed. The edges' error also passes into the formation energies of charged states, and of those with a shallow or localised carrier."]}, "run_times": {"this_property": ["Our DFT code, r²SCAN single point, 2 runs (8 atoms): 8 s (50 k-points) and 14 s (196 k-points) on 4 vCPUs (AMD EPYC).", "Our DFT code, r²SCAN single point with band energies, 2 runs (8 atoms, 50 k-points): 8 s (bands at 11 k-points) and 14 s (bands at 41 k-points) on 4 vCPUs (AMD EPYC).", "Our DFT code, HSE06 single point with band energies (8 atoms, 50 k-points, bands at 3 k-points): 52 s on 16 vCPUs (AMD EPYC).", "Our DFT code, r²SCAN single point with band energies (8 atoms, 147 k-points, bands at 4 k-points): 11 s on 4 vCPUs (AMD EPYC).", "Our DFT code, r²SCAN DFPT Γ-point phonons, permittivity and Born charges with their ground state (8 atoms, 100 k-points, further k-points of its own for the field's response): 35 s on 16 vCPUs (AMD EPYC).", "pydefect, finite-size charge corrections, 51 runs: 2 to 4 s each on 4 vCPUs, summing to 2.1 min.", "Its runs, timed or not, include those on the perfect crystal, and any on an element, but not those behind its hull of competing phases."]}}